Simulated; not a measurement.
{"formula": "TaRh2Cu", "space_group": "P4/mmm", "property": "Bader charges", "method": {"name": "r²SCAN, with Bader's analysis of the density", "program": "our DFT code", "known_error": "In our tests on over 100 crystals, our DFT code's and VASP's mean charges of an element differed by 0.01 e in the median, and by about 0.3 e at most, in perchlorates, where our DFT code's match a calculation with all the electrons."}, "notes": ["A Bader charge is not an oxidation state: in a salt it's usually smaller, and in an alloy it also counts how the atoms share the space.", "Our own script averages the atoms' charges, and gives any maximum of the density on a bond between two like atoms of a non-metal or metalloid to those atoms.", "Electrons between the atoms, as in an electride, count as an atom's unless the density has a maximum there.", "The values leave out spin–orbit coupling."], "structure": {"cell": {"a": 3.987, "c": 3.523}, "sites": [["Ta", "1a", 0, 0, 0], ["Rh", "2e", 0, 0.5, 0.5], ["Cu", "1c", 0.5, 0.5, 0]], "relaxed_in": "r²SCAN", "starting_structure": "a calculated one from the Open Quantum Materials Database"}, "values": {"mean_charges_e": {"Ta": 1.52, "Rh": -0.75, "Cu": -0.03}, "mean_basin_volumes_Å3": {"Ta": 12.5, "Rh": 16.1, "Cu": 11.3}}, "ground_state": {"method": "r²SCAN", "program": "our DFT code", "energy_above_hull_meV_per_atom": 0, "magnetic_order": "none"}, "run_times": {"this_property": ["Our DFT code, r²SCAN single point with Bader charges (4 atoms, 3,744 k-points): 18 s on 4 vCPUs (AMD EPYC)."]}}